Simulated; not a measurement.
{"series": "Loss of nPr from La(nPr)Z2 as a radical, in the gas", "what_changes": "the ligand Z, which stays", "about": "These values are gathered from the members' own records, and the series may have further members that aren't given here. A pair of members is compared in the methods that have both. The methods disagree on it if two put it in opposite orders, each by more than any stated margin, and it's otherwise too close to tell if one is within that margin. Signs are counted likewise. A percentage is null where the mean size is within the margin. Agreement between methods doesn't show that they're right.", "quantities": [{"quantity": "the reaction's enthalpy at 298 K, in kJ/mol", "methods_and_checks": ["Single points, in Gaussian bases, on PBE0-D3(BJ) structures, with shared vibrational and spin–orbit terms. CCSD(T) is in a triple-zeta basis, with MP2's correction to quadruple zeta. A member may never have been made. The check that follows covers only the members that are marked as within it. On 30 measured transition metals' bond enthalpies (nearly all to F, Cl or methyl, and none of them to Zr or Hf), ωB97M-V is off by a mean of 18 kJ/mol (4.8%), and passes the marks that were set beforehand."], "members": [{"member": "LaCp2(nPr) (Z = Cp)", "note": "CCSD(T) is unsure for LaCp2, whose T1 diagnostic is 0.070.", "ωB97M-V": 270.8, "PBE0-D3(BJ)": 247.6, "r²SCAN-D4": 236.1, "ωB97M(2)": 261.8, "CCSD(T)": 268.5}, {"member": "La(nPr)3 (Z = nPr, propyl)", "ωB97M-V": 283.7, "PBE0-D3(BJ)": 263.9, "r²SCAN-D4": 251.8, "ωB97M(2)": 273.2, "CCSD(T)": 273.1}], "agreement": {"margin": 4.0, "all methods": {"on_each_member's_sign": {"agree": 2, "disagree": 0}, "on_each_pair's_order": {"agree": 1, "disagree": 0}}, "PBE0-D3(BJ) against ωB97M-V": {"on_each_member's_sign": {"agree": 2, "disagree": 0}, "on_each_pair's_order": {"agree": 1, "disagree": 0}, "mean_difference": -21.5, "mean_absolute_difference_as_percent_of_the_mean_size": 7.8, "mean_absolute_difference_in_changes_between_members_as_percent_of_their_mean_size": 26.4}, "r²SCAN-D4 against ωB97M-V": {"on_each_member's_sign": {"agree": 2, "disagree": 0}, "on_each_pair's_order": {"agree": 1, "disagree": 0}, "mean_difference": -33.3, "mean_absolute_difference_as_percent_of_the_mean_size": 12.0, "mean_absolute_difference_in_changes_between_members_as_percent_of_their_mean_size": 21.7}, "ωB97M(2) against ωB97M-V": {"on_each_member's_sign": {"agree": 2, "disagree": 0}, "on_each_pair's_order": {"agree": 1, "disagree": 0}, "mean_difference": -9.75, "mean_absolute_difference_as_percent_of_the_mean_size": 3.5, "mean_absolute_difference_in_changes_between_members_as_percent_of_their_mean_size": 11.6}, "CCSD(T) against ωB97M-V": {"on_each_member's_sign": {"agree": 2, "disagree": 0}, "on_each_pair's_order": {"agree": 1, "disagree": 0}, "mean_difference": -6.45, "mean_absolute_difference_as_percent_of_the_mean_size": 2.3, "mean_absolute_difference_in_changes_between_members_as_percent_of_their_mean_size": 64.3}}}, {"quantity": "the length of the bond that breaks, in Å", "methods_and_checks": ["Relaxed in PBE0-D3(BJ), in the DFT code. On 33 measured gas-phase bond lengths, PBE0-D3(BJ) is off by a mean of 0.009 Å (0.5%), and passes the marks that were set beforehand."], "members": [{"member": "LaCp2(nPr) (Z = Cp)", "PBE0-D3(BJ)": 2.491}, {"member": "La(nPr)3 (Z = nPr, propyl)", "PBE0-D3(BJ)": 2.472}]}]}